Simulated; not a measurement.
{"title": "H₂O replacing Br on (*Ge)₂(*GeBr)GeBr, with a second H₂O as the proton's relay, on Ge(100)-(2×1), with one Br on each dimer atom", "sort": "exchange of an end group", "process": "chemical etching, by neutral molecules or atoms in a vacuum, with no ions, light or solvent", "equation": "(*Ge)₂(*GeBr)GeBr + H₂O(g) + H₂O(g) → (*Ge)₂(*GeBr)Ge(OH) + HBr(g) + H₂O(g)", "notation": "A star marks an atom that is bound to the rest of the solid, a dot a dangling bond, and (g) one molecule or atom in the gas.", "surface": "Ge(100)-(2×1), with one Br on each dimer atom. It was made from the H-ended face, with Br in place of each H.", "molecules": ["H₂O, water"], "series": [{"series": "A molecule breaks one of a surface atom's bonds (the etchant: H₂O; the surface: Ge(100)-(2×1), with one Br on each dimer atom; the site: 1; the bond: to Br; the atom's end groups: Br; the atom's bonds to the solid: 3)", "what_changes": "the proton's relay", "here": "H₂O"}, {"series": "A molecule breaks one of a surface atom's bonds (the etchant: H₂O; the proton's relay: H₂O; the atom's end groups: Br; the atom's bonds to the solid: 3; the kind of bond: an end group's)", "what_changes": "the surface and its site", "here": "Ge(100)-(2×1), with one Br on each dimer atom; site 1; (*Ge)₂(*GeBr)GeBr; bond to Br"}, {"series": "A molecule breaks one of a surface atom's bonds (the etchant: H₂O; the proton's relay: H₂O; the surface: Ge(100)-(2×1), with one X on each dimer atom; the site: 1; the bond: to X; the atom's end groups: X; the atom's bonds to the solid: 3)", "what_changes": "the halogen X", "here": "Br"}], "method": {"slab": "The slab was cut from the bulk crystal, with 7 atomic layers and an H-capped back. The lowest 2 layers and their H are held. For this record DFT relaxed all but the 32 held atoms of the slab's 80 (Ge₅₆H₁₆Br₈), in a periodic cell of 11.31 by 11.31 Å at 90° (1.28 nm²) that is 27.5 Å high. The cell's sides and the held atoms' places were set beforehand, with our DFT code, another plane-wave PAW code.", "dft": "Plane-wave PAW DFT in VASP 6.6.1, with a cutoff of 500 eV, a 2×2 mesh of k-points shifted from Γ by 0.5 and 0.5 of a step, Gaussian smearing of 0.01 eV and a dipole correction. Each gas is one molecule in a box, at the same cutoff. The PAW datasets are VASP's Br_GW, Ge_GW, Ge_d, H_GW and O_GW_new, whose projectors are applied in real space on slabs. Of an element's two, the one with the d shell as valence is for its atoms in the bonds that the search named, those that leave, those bound to N, O or F before the step, and a gas's. Structures were converged on r²SCAN+rVV10's own forces, to 0.045 eV/Å unless a doubt says otherwise, by our optimiser, in which a learned potential only chooses the next point. Each energy is then a single point from a fresh start, with its total moment held at a whole number. Where a closed shell on a slab had orbitals that polarise easily, or a narrow gap, a start with opposed moments was tried too, and a triplet if that won, if the gap was narrow or, in r²SCAN+rVV10, if one atom had filled and empty levels close together. A molecule with a small gap was tried at other total moments. Other methods began from r²SCAN+rVV10's moments, and on a slab kept an open shell's total. The lowest state is given, and that search can miss a lower one. The values in HSE06-D3(BJ), rev-vdW-DF2 and RPBE are such single points on r²SCAN+rVV10's structures, and not those methods' own minima or saddles. RPBE has no dispersion term, so can put a state that dispersion binds, as it does a large adsorbed molecule, far too high. Short launches in RPBE start each run, seed its spins, and print the charges of r²SCAN+rVV10's orbitals, which they then hold still. Their energies and forces, of which VASP can warn, aren't used. HSE06's exact exchange is on VASP's coarser grid (PRECFOCK = Fast), which by an estimate puts about 1% of such cases off by 0.02 to 0.05 eV, or over 10% of a small value.", "search": "Paths were searched with the potential PET-MAD (PET-MAD-S 1.6, learned from r²SCAN without spin), with D3(BJ) added. From 1 choice of reacting atoms it relaxed 230 poses with the bonds half made, tried to climb from 30 of them to saddles, and drove the bonds from 16 other starts, and found 26 paths, repeats included. 7 of the lowest paths were then tried in DFT. The record gives one that runs downhill from the gas if there is one, and otherwise the lowest, preferring those without side reactions. Each saddle has a negative curvature in DFT, and was followed down on both sides. A lower path, or another reaction altogether, may exist. Any barrier between the gas and the path's start wasn't searched for in DFT. Beside those counts, a second search from 40 new starts, with another learned potential, offered DFT two further paths. The lowest product was also sought by a second search, from new starts.", "clusters": "A value “on a cluster” is the slab's in HSE06-D3(BJ), plus the named method's less HSE06-D3(BJ)'s on H13BrGe4O2, which is cut from each structure around the reacting atoms, with H on its 9 cut bonds. A gas is its own cluster. Those runs are PySCF's, all-electron and scalar-relativistic (X2C), with density fitting and no counterpoise correction. The functionals are in x2c-TZVPPall with added diffuse functions, and the VV10 and rVV10 terms are evaluated on densities that were converged without them. CCSD(T) is on restricted Hartree–Fock orbitals in x2c-TZVPPall, with a frozen core, and without the empty natural orbitals that MP2 and HSE06 hardly fill. MP2 adds those orbitals and the step to x2c-QZVPPall with diffuse functions, without extrapolating. Whatever the cluster leaves out, such as most of a molecule's binding by dispersion, stays the hybrid's. As a test of the cut, the change from r²SCAN+rVV10 to HSE06-D3(BJ) in the barrier differs by 0.02 eV between cluster and slab, or 2% of that value. In six steps of deposition, ωB97M-V's values on a cluster lay a mean 0.07 eV (6%) from its values on the whole slab in our DFT code, mostly binding more, and 0.19 eV (25%) for one adsorption.", "zero_point_terms": "They are harmonic, from the vibrations of 11 atoms at and around the reacting bonds, with all the others held. DFT's are from central differences of 0.03 Å, which soften the turning of an X–H, so that a free H₂'s or HF's reads up to about 200i cm⁻¹. "}, "known_errors": ["Where 17 saddles from the same search were set against experiments, mostly for small molecules on silicon and metals, r²SCAN+rVV10's energy from the gas was off by 0.38 eV on average (70% of their mean size), and too low in 16. Against seven measured activation energies of eliminations from silanes, halodisilanes and germanes in the gas, r²SCAN+rVV10 with zero-point terms was off by 0.18 eV on average (8%), and missed our mark on the changes between like reactions (0.28 eV off, or about 100% of their mean size). On those molecules ωB97M-V (7%) and CCSD(T) (5%) met our marks. The highest step of one atom's removal didn't predict the measured activation energies of eight whole etches of Si and SiO₂, and missed our mark. Three of those, all by halogens or their atoms, had a stage for which no path to a stable product was found, and the other five were off by 0.8 eV on average (about 80%). These checks, and any counts of repeated searches, are from calculations in our DFT code, another code. The quickest 26 of 28 steps that were searched afresh in both codes had the same sort of outcome, though in one a search found only a part of the path. Their r²SCAN+rVV10 barriers and other energies differed by a mean 0.018 eV (under 2%), and by at most 0.05 eV but for two reaction energies (0.13 and 0.28 eV), whose searches probably found different products. The other 2 weren't compared.", "In a random 44 steps with a whole barrier, a harder search from another seed moved that by a mean 0.04 eV (3%), and lowered no highest saddle by over 0.05 eV, but in two it found only a barrier 0.3 or 0.5 eV (5 or 48%) higher. Of eight with a partial or stray path, it lowered one by 1.05 eV (75% of those barriers' mean). Of 11 with no barrier, it gave a saddle in one. ", "Energies are electronic ones, extrapolated to no smearing, with no zero-point, thermal or entropy terms and no spin–orbit coupling. They hold for this slab and coverage, and the slab's size wasn't varied for this case."], "doubts": ["Some of these results are doubtful; see the notes after them."], "reacting_bonds": {"mechanism_searched": "The reacting Ge atom gains OH, and the Br atom from which it parts gains H. The proton goes by way of a second H₂O, which takes it and gives up one of its own.", "site_and_mechanism": "by a relay", "bonds_to_form": ["Ge49–O81", "O84–H82", "Br73–H85"], "bonds_to_break": ["O81–H82", "O84–H85", "Ge49–Br73"]}, "outcome": "One saddle was found on the path. The step's largest rise is from the adsorbed complex to the products apart.", "values": [{"quantity": "barrier", "definition": "The energy of the saddle less that of the adsorbed complex. The path itself starts 0.05 eV above the latter, and no barrier between those two was calculated.", "eV": {"r²SCAN+rVV10": 1.07, "CCSD(T) on a cluster": 1.29, "HSE06-D3(BJ)": 1.15, "rev-vdW-DF2": 1.03, "RPBE": 0.85, "ωB97M-V on a cluster": 1.26}, "agreement": "The slab's 3 methods with dispersion span 0.12 eV, or 11% of r²SCAN+rVV10's value.", "zero_point_term_to_add_eV": {"r²SCAN+rVV10": -0.03}}, {"quantity": "saddle's energy from the gas", "definition": "The energy of the saddle less that of the reactants apart. It's negative where the saddle lies below the gas's level.", "eV": {"r²SCAN+rVV10": 0.06, "CCSD(T) on a cluster": 0.46, "HSE06-D3(BJ)": 0.3, "rev-vdW-DF2": 0.14, "RPBE": 1.22, "ωB97M-V on a cluster": 0.37}, "agreement": "The slab's 3 methods with dispersion agree on the sign, and span 0.24 eV. RPBE, without dispersion, has the same sign as r²SCAN+rVV10.", "zero_point_term_to_add_eV": {"r²SCAN+rVV10": 0.11}}, {"quantity": "reverse barrier", "definition": "The energy of the saddle less that of the path's end.", "eV": {"r²SCAN+rVV10": 0.16, "CCSD(T) on a cluster": 0.24, "HSE06-D3(BJ)": 0.17, "rev-vdW-DF2": 0.13, "RPBE": 0.73, "ωB97M-V on a cluster": 0.19}, "agreement": "The slab's 3 methods with dispersion span 0.04 eV, or 25% of r²SCAN+rVV10's value.", "zero_point_term_to_add_eV": {"r²SCAN+rVV10": 0.05}}, {"quantity": "largest rise", "definition": "Each method's own largest rise from one state to a later one, between the reactants and the products, among the states that it calculated. In r²SCAN+rVV10 it's from the adsorbed complex to the products apart.", "eV": {"r²SCAN+rVV10": 1.72, "CCSD(T) on a cluster": 1.61, "HSE06-D3(BJ)": 1.74, "rev-vdW-DF2": 1.63, "RPBE": 1.22, "ωB97M-V on a cluster": 1.69}, "agreement": "The slab's 3 methods with dispersion span 0.11 eV, or 6% of r²SCAN+rVV10's value.", "zero_point_term_to_add_eV": {"r²SCAN+rVV10": -0.23}}, {"quantity": "adsorption energy", "definition": "The energy of the adsorbed complex less that of the reactants apart. It's negative where the gas binds, before it reacts. Only places near the reacting sites were searched.", "eV": {"r²SCAN+rVV10": -1.01, "CCSD(T) on a cluster": -0.83, "HSE06-D3(BJ)": -0.85, "rev-vdW-DF2": -0.89, "RPBE": 0.37, "ωB97M-V on a cluster": -0.9}, "agreement": "The slab's 3 methods with dispersion agree on the sign, and span 0.16 eV, or 16% of r²SCAN+rVV10's value. RPBE, without dispersion, has the opposite sign to r²SCAN+rVV10.", "zero_point_term_to_add_eV": {"r²SCAN+rVV10": 0.14}}, {"quantity": "reaction energy", "definition": "The energy of the products apart less that of the reactants apart. It's negative where the step releases energy. The surface after was relaxed from this path's end, and may not be in its lowest form.", "eV": {"r²SCAN+rVV10": 0.71, "CCSD(T) on a cluster": 0.78, "HSE06-D3(BJ)": 0.88, "rev-vdW-DF2": 0.74, "RPBE": 0.56, "ωB97M-V on a cluster": 0.79}, "agreement": "The slab's 3 methods with dispersion agree on the sign, and span 0.17 eV, or 24% of r²SCAN+rVV10's value. RPBE, without dispersion, has the same sign as r²SCAN+rVV10.", "zero_point_term_to_add_eV": {"r²SCAN+rVV10": -0.08}}, {"quantity": "reaction energy before anything leaves", "definition": "The energy of the path's end less that of the reactants apart.", "eV": {"r²SCAN+rVV10": -0.1, "CCSD(T) on a cluster": 0.22, "HSE06-D3(BJ)": 0.13, "rev-vdW-DF2": 0.01, "RPBE": 0.49, "ωB97M-V on a cluster": 0.18}, "agreement": "The slab's 3 methods with dispersion disagree on the sign, and span 0.23 eV. RPBE, without dispersion, has the opposite sign to r²SCAN+rVV10. CCSD(T) on a cluster has the opposite sign to r²SCAN+rVV10. ωB97M-V on a cluster has the opposite sign to r²SCAN+rVV10.", "zero_point_term_to_add_eV": {"r²SCAN+rVV10": 0.06}}, {"quantity": "desorption energy of what leaves", "definition": "The energy of the products apart less that of the path's end. It includes the surface's relaxation afterwards, and no barrier to it was searched for.", "eV": {"r²SCAN+rVV10": 0.81, "CCSD(T) on a cluster": 0.56, "HSE06-D3(BJ)": 0.76, "rev-vdW-DF2": 0.74, "RPBE": 0.07, "ωB97M-V on a cluster": 0.61}, "agreement": "The slab's 3 methods with dispersion agree on the sign, and span 0.07 eV, or 9% of r²SCAN+rVV10's value. RPBE, without dispersion, has the same sign as r²SCAN+rVV10.", "zero_point_term_to_add_eV": {"r²SCAN+rVV10": -0.14}}], "rate_constants": {"about": "log₁₀ of rates in s⁻¹ over one saddle at one site, by harmonic transition-state theory. Each takes its method's energies, and r²SCAN+rVV10's quantum vibrations of the atoms that the zero-point terms cover, with those under 50 cm⁻¹ raised to that. The spread is that of the methods with dispersion. It isn't the whole error, since tunnelling, other paths, anharmonic motion and the other atoms' entropy are left out. None is given where a barrier is too low for the theory, or from a molecule that the method binds by under 3kT. They haven't been checked against measurements, and aren't rates of growth or etching.", "tables": [{"of": "From the adsorbed complex over the saddle. The molecule can desorb instead, so this doesn't rank gases by how readily they react. The products lie above this saddle, so the whole step can be far slower.", "rates": [{"celsius": 25, "log10_per_second": {"r²SCAN+rVV10": -5.6, "CCSD(T) on a cluster": -9.4, "HSE06-D3(BJ)": -7.1, "rev-vdW-DF2": -5.1, "RPBE": null, "ωB97M-V on a cluster": -9.0}, "spread_in_decades": 4.3}, {"celsius": 250, "log10_per_second": {"r²SCAN+rVV10": 1.5, "CCSD(T) on a cluster": -0.7, "HSE06-D3(BJ)": 0.7, "rev-vdW-DF2": 1.8, "RPBE": null, "ωB97M-V on a cluster": -0.4}, "spread_in_decades": 2.5}, {"celsius": 600, "log10_per_second": {"r²SCAN+rVV10": 5.2, "CCSD(T) on a cluster": 3.9, "HSE06-D3(BJ)": 4.7, "rev-vdW-DF2": 5.4, "RPBE": null, "ωB97M-V on a cluster": 4.0}, "spread_in_decades": 1.5}]}, {"of": "Backwards from the path's end over the saddle. The molecule can desorb instead, so this doesn't rank gases by how readily they react.", "rates": [{"celsius": 25, "log10_per_second": {"r²SCAN+rVV10": 7.9, "CCSD(T) on a cluster": 6.5, "HSE06-D3(BJ)": 7.7, "rev-vdW-DF2": 8.3, "RPBE": null, "ωB97M-V on a cluster": 7.4}, "spread_in_decades": 1.8}, {"celsius": 250, "log10_per_second": {"r²SCAN+rVV10": 9.2, "CCSD(T) on a cluster": 8.4, "HSE06-D3(BJ)": 9.1, "rev-vdW-DF2": 9.4, "RPBE": null, "ωB97M-V on a cluster": 8.9}, "spread_in_decades": 1.0}, {"celsius": 600, "log10_per_second": {"r²SCAN+rVV10": 9.8, "CCSD(T) on a cluster": 9.3, "HSE06-D3(BJ)": 9.7, "rev-vdW-DF2": 10.0, "RPBE": null, "ωB97M-V on a cluster": 9.7}, "spread_in_decades": 0.7}]}]}, "notes": ["A separate search over sites and conformers found no product of this equation alone that lies more than 0.05 eV below this path's.", "The first search's path had its top at +0.06 eV from the reactants apart in r²SCAN+rVV10, and a saddle at which none of the step's bonds was clearly changing. So the search was repeated from another seed. That gave a path whose saddles and end reach +0.05 eV, and whose reaction energy, with any further reactions, is +0.71 eV. It was less sound or not clearly better, so this record gives the first. The first's reaction energy is +0.71 eV."], "states": {"about": "All of these are r²SCAN+rVV10's, unless a key names another method. An atom's number is its place in the cell, and a bonded neighbour is any atom within about 1.3 times the sum of the covalent radii, which at a saddle can be a mere contact. Energies count from the surface before the step, with any arriving gas far away. An imaginary wavenumber is from DFT's curvature along a direction that the optimiser's model gave, so its size is roughly a lower limit. Stiff vibrations are the harmonic ones above 1300 cm⁻¹, of the atoms around the reacting bonds alone. A slab's gap and edges are those of the whole thin slab at its k-points, surface states and underside included, so they aren't the material's own. Those points omit Γ, so they can overstate even the slab's gap, and serve only to compare states. Where a molecule has no bound empty level, its LUMO is a state of its box. The dipole is the whole cell's, and is positive where its positive end is on top. Bader's charges are left out where their basins were doubtful, and on a slab with covalent bonds between like atoms, where their signs can mislead. Hirshfeld's are on another scale, and are usually several times smaller. ", "in_order": [{"state": "the surface before the step", "is": "a minimum", "lengths_Å": {"Ge49–Br73": 2.3}, "bonded_neighbours_Å": {"Ge49": "Br73 2.30, Ge41 2.45, Ge42 2.45, Ge52 2.52", "Br73": "Ge49 2.30"}, "hirshfeld_charges_e": {"Ge49": 0.09, "Br73": -0.09}, "gap_eV": {"r²SCAN+rVV10": 1.26, "HSE06-D3(BJ)": 1.63}, "band_edges_from_the_vacuum_eV": {"r²SCAN+rVV10": {"highest_filled": -6.04, "lowest_empty": -4.78}, "HSE06-D3(BJ)": {"highest_filled": -6.29, "lowest_empty": -4.66}}, "dipole_e_Å": -0.91}, {"state": "the first arriving gas", "is": "a molecule of H₂O", "lengths_Å": {"O81–H82": 0.96}, "stiff_vibrations_per_cm": [1629, 3778, 3882], "bonded_neighbours_Å": {"O81": "H82 0.96, H83 0.96", "H82": "O81 0.96"}, "hirshfeld_charges_e": {"O81": -0.31, "H82": 0.15}, "homo_lumo_gap_eV": {"r²SCAN+rVV10": 7.19, "HSE06-D3(BJ)": 7.95}}, {"state": "the second arriving gas", "is": "a molecule of H₂O", "lengths_Å": {"O84–H85": 0.96}, "stiff_vibrations_per_cm": [1629, 3778, 3882], "bonded_neighbours_Å": {"O84": "H85 0.96, H86 0.96", "H85": "O84 0.96"}, "hirshfeld_charges_e": {"O84": -0.31, "H85": 0.15}, "homo_lumo_gap_eV": {"r²SCAN+rVV10": 7.19, "HSE06-D3(BJ)": 7.95}}, {"state": "the adsorbed complex", "is": "a minimum off the path, the lowest that was found with the gas whole, which may lie at another site", "energy_eV": -1.01, "lengths_Å": {"O84–H82": 3.29, "O81–H82": 0.97, "O84–H85": 0.97, "H85–Br73": 2.39, "H82–Br78": 2.4}, "stiff_vibrations_per_cm": [1630, 1635, 3582, 3585, 3642, 3644], "bonded_neighbours_Å": {"Br73": "Ge49 2.34", "Br78": "Ge54 2.34", "O81": "H83 0.97, H82 0.97", "H82": "O81 0.97", "O84": "H86 0.97, H85 0.97", "H85": "O84 0.97"}, "hirshfeld_charges_e": {"Br73": -0.06, "Br78": -0.06, "O81": -0.27, "H82": 0.09, "O84": -0.27, "H85": 0.09}, "gap_eV": {"r²SCAN+rVV10": 1.32, "HSE06-D3(BJ)": 1.69}, "dipole_e_Å": -0.7}, {"state": "the path's start", "is": "a minimum", "energy_eV": -0.96, "lengths_Å": {"Ge49–O81": 3.32, "O84–H82": 2.09, "Br73–H85": 2.62, "O81–H82": 0.97, "O84–H85": 0.97, "Ge49–Br73": 2.34}}, {"state": "the saddle", "is": "a saddle", "energy_eV": 0.06, "lengths_Å": {"Ge49–O81": 1.81, "O84–H82": 1.01, "Br73–H85": 1.82, "O81–H82": 1.71, "O84–H85": 1.12, "Ge49–Br73": 3.71}, "angles_deg": {"H82–O81–Ge49": 124, "Br73–Ge49–O81": 57, "O81–H82–O84": 146, "H85–O84–H82": 100, "O84–H85–Br73": 163, "Ge49–Br73–H85": 77}, "stiff_vibrations_per_cm": [1344, 1633, 1664, 3037, 3340, 3581], "bonded_neighbours_Å": {"Ge49": "O81 1.81, Ge42 2.44, Ge41 2.47, Ge52 2.55", "Br73": "H85 1.82", "O81": "H83 0.99, Ge49 1.81", "H82": "O84 1.01", "O84": "H86 0.98, H82 1.01, H85 1.12", "H85": "O84 1.12, Br73 1.82"}, "hirshfeld_charges_e": {"Ge49": 0.18, "Br73": -0.25, "O81": -0.27, "H82": 0.13, "O84": -0.12, "H85": 0.08}, "gap_eV": {"r²SCAN+rVV10": 1.23, "HSE06-D3(BJ)": 1.6}, "dipole_e_Å": -0.96}, {"state": "the path's end", "is": "a minimum", "energy_eV": -0.1, "lengths_Å": {"Ge49–O81": 1.79, "O84–H82": 0.98, "Br73–H85": 1.53, "O81–H82": 1.88, "O84–H85": 1.48, "Ge49–Br73": 4.73}, "stiff_vibrations_per_cm": [1488, 1642, 3457, 3496, 3748], "bonded_neighbours_Å": {"Ge49": "O81 1.79, Ge41 2.46, Ge42 2.46, Ge52 2.52", "Br73": "H85 1.53", "O81": "H83 0.98, Ge49 1.79", "H82": "O84 0.98", "O84": "H86 0.97, H82 0.98", "H85": "Br73 1.53"}, "hirshfeld_charges_e": {"Ge49": 0.18, "Br73": -0.18, "O81": -0.28, "H82": 0.12, "O84": -0.2, "H85": 0.05}, "gap_eV": {"r²SCAN+rVV10": 1.27, "HSE06-D3(BJ)": 1.64}, "dipole_e_Å": -1.21}, {"state": "the surface after the step", "is": "a minimum", "lengths_Å": {"Ge49–O81": 1.78}, "stiff_vibrations_per_cm": [3712], "bonded_neighbours_Å": {"Ge49": "O81 1.78, Ge42 2.45, Ge41 2.45, Ge52 2.51", "O81": "H83 0.97, Ge49 1.78"}, "hirshfeld_charges_e": {"Ge49": 0.18, "O81": -0.3}, "gap_eV": {"r²SCAN+rVV10": 1.28, "HSE06-D3(BJ)": 1.65}, "band_edges_from_the_vacuum_eV": {"r²SCAN+rVV10": {"highest_filled": -5.97, "lowest_empty": -4.69}, "HSE06-D3(BJ)": {"highest_filled": -6.23, "lowest_empty": -4.58}}, "dipole_e_Å": -0.85}, {"state": "the first leaving gas", "is": "a molecule of HBr", "lengths_Å": {"Br73–H85": 1.42}, "stiff_vibrations_per_cm": [2647], "bonded_neighbours_Å": {"Br73": "H85 1.42", "H85": "Br73 1.42"}, "hirshfeld_charges_e": {"Br73": -0.09, "H85": 0.09}, "homo_lumo_gap_eV": {"r²SCAN+rVV10": 6.78, "HSE06-D3(BJ)": 7.31}}, {"state": "the second leaving gas", "is": "a molecule of H₂O", "lengths_Å": {"O84–H82": 0.96}, "stiff_vibrations_per_cm": [1633, 3778, 3881], "bonded_neighbours_Å": {"H82": "O84 0.96", "O84": "H82 0.96, H86 0.96"}, "hirshfeld_charges_e": {"H82": 0.15, "O84": -0.31}, "homo_lumo_gap_eV": {"r²SCAN+rVV10": 7.19, "HSE06-D3(BJ)": 7.95}}]}, "structures": {"about": "Positions in Å of the reacting groups and the atoms that hold them, with the vacuum along +z. The minima and saddles are r²SCAN+rVV10's. The slab is periodic in its plane, so two bonded atoms may be printed a cell apart.", "the path's start": "Ge41 4.33 4.19 14.06; Ge42 7.11 7.00 14.08; Ge49 6.28 5.05 15.31; Ge52 8.04 3.28 15.23; Br73 6.02 5.32 17.62; O81 5.33 8.16 16.00; H82 4.68 7.51 16.32; H83 5.72 8.55 16.79; O84 3.19 6.03 16.26; H85 3.54 5.30 16.80; H86 2.46 6.38 16.80", "the saddle": "Ge41 4.31 4.20 14.11; Ge42 7.15 7.02 14.02; Ge49 6.21 5.19 15.33; Ge52 8.00 3.37 15.33; Br73 5.41 3.05 18.26; O81 5.87 5.86 16.98; H82 4.33 5.87 17.70; H83 6.12 5.13 17.60; O84 3.70 5.41 18.33; H85 4.20 4.41 18.39; H86 2.82 5.30 17.90", "the path's end": "Ge41 4.32 4.19 14.05; Ge42 7.12 7.00 14.06; Ge49 6.20 5.11 15.35; Ge52 7.99 3.33 15.27; Br73 5.88 3.78 19.87; O81 5.78 5.52 17.04; H82 4.34 5.94 18.18; H83 6.15 4.88 17.69; O84 3.84 5.80 19.01; H85 4.74 4.77 19.57; H86 3.01 5.39 18.74"}, "notes_on_the_results": {"doubts": ["At the saddle none of the step's own bonds is clearly forming or breaking: each is either well beyond a bond's length or little changed by the unstable mode, in which Br73 moves most. So it's either a very loose saddle or that of another motion on the way, such as a group's turning. Values that rest on it are this path's, and a better path may lie lower."]}, "run_times": ["search for the step's paths with the learned potential PET-MAD and D3(BJ), 2 runs (86 atoms): 4,496 to 5,867 s each on 16 vCPUs (AMD EPYC, Intel Xeon).", "starts for a second search with the learned potential PET-MAD and D3(BJ), 2 runs (86 atoms): 146 to 256 s each on 8 vCPUs (AMD EPYC, Intel Xeon).", "searches for saddles and their ends with a learned potential, and not DFT, 2 runs (86 atoms): 206 to 219 s each on one shared H100.", "single points on a second search's paths with the learned potential PET-MAD and D3(BJ), 2 runs (86 atoms): 87 to 88 s each on 4 vCPUs (Intel Xeon).", "search for the lowest product with the learned potential PET-MAD and D3(BJ), 2 runs (83 to 86 atoms): 133 to 135 s each on 16 vCPUs (AMD EPYC, Intel Xeon).", "first guesses at the step's saddles with the learned potential PET-MAD and D3(BJ) (83 atoms): 152 s on 16 vCPUs (Intel Xeon).", "relaxations with a learned potential, and not DFT (81 atoms): 22 s on one shared H100.", "checks of the proposed structures with the learned potential PET-MAD and D3(BJ) (83 atoms): 29 s on 8 vCPUs (Intel Xeon).", "single points of a molecule or a capped cluster in HSE06-D3(BJ), ωB97M-V, r²SCAN+rVV10, in a triple-zeta basis, in PySCF, 5 runs (2 to 15 atoms): 8 to 143 s each on 8 vCPUs (AMD EPYC, Intel Xeon).", "CCSD(T) of a molecule or a capped cluster in a triple-zeta basis, with MP2 in a quadruple-zeta one, in PySCF, 2 runs (14 to 15 atoms): 542 to 1,126 s each on 16 vCPUs (AMD EPYC, Intel Xeon).", "CCSD(T) of a molecule or a capped cluster in a triple-zeta basis, with MP2 in a quadruple-zeta one, in PySCF, 3 runs (2 to 3 atoms): 6 to 10 s each on 8 vCPUs (AMD EPYC).", "single points of a molecule or a capped cluster in HSE06-D3(BJ), ωB97M-V, r²SCAN+rVV10, in a triple-zeta basis, in PySCF, 3 runs (20 atoms): 134 to 169 s each on 16 vCPUs (Intel Xeon).", "CCSD(T) of a molecule or a capped cluster in a triple-zeta basis, with MP2 in a quadruple-zeta one, in PySCF, in which at least one calculation stopped for want of memory, 3 runs (20 atoms): 66 to 81 s each on 16 vCPUs (AMD EPYC, Intel Xeon).", "CCSD(T) of a molecule or a capped cluster in a triple-zeta basis, with MP2 in a quadruple-zeta one, in PySCF, 3 runs (20 atoms): 1,864 to 2,312 s each on 32 vCPUs (AMD EPYC, Intel Xeon)."]}